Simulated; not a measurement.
{"formula": "LaTeO4F", "space_group": "C2/m", "property": "lattice thermal conductivity", "of": {"temperature_K": 300}, "method": {"name": "the phonons' Boltzmann equation with three-phonon, four-phonon and isotope scattering, and wave-like tunnelling between branches, on forces from r²SCAN", "program": "The DFT code, phono3py 4.13 and FourPhonon 1.3, with our own scripts for the force constants", "known_error": "In our tests near 300 K, some in PBEsol, crystals that were too anharmonic for this method or had imaginary modes came out at 0.3 to 4 times the measured value."}, "notes": ["The crystal is taken as perfectly ordered, and any mixing of its elements on one kind of site, as in a solid solution, would usually lower the conductivity, and greatly if their masses differ widely.", "An element's sites are numbered in the order in which the structure lists them.", "Wavevectors q are in the reciprocal axes of the conventional cell.", "The values leave out spin–orbit coupling.", "The remaining notes are on the crystal's structure and ground state.", "The gap in r²SCAN is typically 20 to 30% too narrow, by our tests."], "caution": "Some of these results are doubtful; see the notes after them.", "structure": {"cell": {"a": 9.776, "b": 7.667, "c": 7.226, "beta": 105.98}, "sites": [["La", "4i", 0.2051, 0, 0.1199], ["Te", "4i", 0.3488, 0, 0.7151], ["O", "4i", 0.2364, 0, 0.4717], ["O", "4i", 0.4635, 0, 0.2659], ["O", "8j", 0.1945, 0.3205, 0.1439], ["F", "4i", 0.0234, 0, 0.8318]], "relaxed_in": "r²SCAN", "starting_structure": "a calculated one from the Alexandria database"}, "values": {"conductivity_W_per_m_K": null}, "ground_state": {"method": "r²SCAN", "program": "dft", "energy_above_hull_meV_per_atom": 114, "magnetic_order": "none"}, "notes_on_the_results": {"notes": ["The conductivity isn't settled, since at 300 K the calculated widths of its phonons are on average 12.4% of their frequencies, and we trust this perturbation theory only up to 8%. Without four-phonon scattering, whose calculated rates are unsure once they are so high, the mean width would be 4.2%. The fitted force constants give no imaginary phonon.", "The solution itself came to 0.84 W/(m K), as a mean over directions. That and the figures below may be far off, and count as no values. In our tests, crystals that were too anharmonic mostly came out at 0.4 to 0.9 times their measured conductivities, but CuI at 4 times. The force constants were fitted to the forces in 100 randomly displaced supercells, with Born charges found by perturbation theory with r²SCAN.", "By direction, the solution came to 0.93 W/(m K) along a, 0.64 along b and 0.89 along c, and its principal values are 0.64, 0.82 and 1.07. The lowest lies along b.", "The heat capacity is 1.79 MJ/(m³ K). In displacements as large as classical thermal motion's, the cubic forces are 17% of the harmonic ones. The strongest bonds set that figure, which says little of a loosely held atom. Over all the modes, most of which carry little heat, the phonons' widths are on average 12.4% of their frequencies, and would be 4.2% without four-phonon scattering. Four-phonon collisions make 45% of the scattering of those that carry the heat.", "Half of the heat is carried by phonons below 47 cm⁻¹, and nine tenths below 313, in a spectrum that reaches 900 and whose widest gap runs from 440 to 753. Half is carried by free paths of over 2.4 nm, in modes that hold 2.0% of the heat capacity. Half is carried by phonons that are faster than 2.0 km/s, and half by those that live longer than 1.1 ps. These medians follow whichever modes still carry the heat, so more scattering can raise them.", "By frequency, in steps of 50 cm⁻¹ from zero, the shares of the heat are 52, 19, 8, 3, 3, 4, 3, 1 and 2%, with 4% above 450. By branch, counted from the lowest at each wavevector, the first 6 carry 17, 30, 8, 6, 4 and 2%, and the other 36 together 34%.", "These are the 8 modes with the largest shares of the heat on this mesh of 630 wavevectors, each with its number of equivalent wavevectors, its frequency, speed and lifetime, and their joint share: branch 2 at q = (0, 1/7, 1/9), ×4, 25 cm⁻¹, 4.1 km/s, 11 ps, 6.0%; branch 2 at q = (0, 0, 1/9), ×2, 12 cm⁻¹, 2.3 km/s, 38 ps, 3.0%; branch 2 at q = (1/5, 0, −1/9), ×2, 19 cm⁻¹, 2.5 km/s, 19 ps, 2.3%; branch 2 at q = (1/5, 0, 0), ×2, 14 cm⁻¹, 2.0 km/s, 25 ps, 2.1%; branch 2 at q = (1/5, 1/7, 0), ×4, 29 cm⁻¹, 3.0 km/s, 6.7 ps, 2.1%; branch 2 at q = (1/5, 1/7, −1/9), ×4, 26 cm⁻¹, 2.8 km/s, 7.5 ps, 2.0%; branch 3 at q = (0, 0, 1/9), ×2, 26 cm⁻¹, 4.8 km/s, 4.5 ps, 1.6%; branch 2 at q = (0, 1/7, 0), ×2, 7 cm⁻¹, 1.1 km/s, 43 ps, 1.1%. The modes nearest Γ also stand for the longer waves that the mesh misses, so their shares, and those of the lowest frequencies, depend on the mesh. The four-phonon rates are sampled at random, so the lifetime and share of a mode that is scattered mostly that way can be far off.", "It would be 114% higher without four-phonon scattering, the same with one isotope of each element, and the same by relaxation times, which treat every collision as resisting the flow. The rise without four-phonon scattering is more than those collisions' share suggests, partly since it rests on modes with little other scattering, which are sampled coarsely. Tunnelling between modes gives 42% of it, or 0.36 W/(m K), which is left out of the shares of the heat above. Our own correction for the longest sound waves, which phono3py's mesh samples poorly, gives 5% of the conductivity. In grains of 100 nm, whose walls scatter every phonon, it is 0.79 W/(m K), or 94% as much. That includes 0.36 W/(m K) of tunnelling, which was calculated again with the walls' scattering added to the modes' widths. Of the heat in those grains, tunnelling aside, half is carried below 56 cm⁻¹ and nine tenths below 326, and the lowest three branches carry 50%. With tunnelling, the conductivity within such a grain is 0.89 W/(m K) along a, 0.62 along b and 0.82 along c. Tunnelling isn't calculated again for the mean values without four-phonon scattering and with one isotope of each element, but is held at 0.36 W/(m K).", "By the fitted force constants, the lowest optical mode at Γ is 46 cm⁻¹, moving the atoms mostly along b, with 83% of its kinetic energy on F and 16% on O (12% on O3); and the lowest mode of the waves that double the cell, at q = (0, 0, 1/2), is 14 cm⁻¹, moving the atoms mostly along b, with 43% of its kinetic energy on Te, 31% on La and 21% on O. Under 40 cm⁻¹ the fit can be off by tens of cm⁻¹, and can hide a weak instability. A mode can be low because its atoms are heavy, so these shares needn't show which atom is held most loosely.", "At 300 K its phonons are strongly damped. Heat then also shifts their frequencies, which is left out, and can change the value by a third or more.", "In its harmonic spectrum, by frozen waves, a mode at Γ or on the zone's boundary is too soft, beside the calculation's noise, to be sure of its frequency or that it's real."]}, "run_times": {"this_property": ["Drawing of randomly displaced supercells: 2 s on 4 vCPUs (AMD EPYC).", "r²SCAN single point, 54 runs: from 5 s (70 atoms, 4 k-points) to 20 s (70 atoms, 2×2×2 k-mesh) on 16 vCPUs, summing to 9.1 min.", "r²SCAN single point, 50 runs: from 16 s (42 atoms, 4 k-points) to 41 s (42 atoms, 2×2×2 k-mesh) on 4 vCPUs (Intel Xeon), summing to 25 min.", "r²SCAN DFPT permittivity and Born charges with their ground state (14 atoms, 45 k-points, further k-points of its own for the field's response): 14 s on 16 vCPUs (Intel Xeon).", "phono3py and FourPhonon, phonon Boltzmann transport with three-phonon scattering and randomly sampled four-phonon processes, after a fit of force constants to given forces (14 atoms, 630 three-phonon q-points): 5.2 min on 16 vCPUs (AMD EPYC).", "Together these used 5.5 vCPU-hours."]}}